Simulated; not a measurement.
{"material": "Ti₂Pd on AlN(0001)", "family": "contacts to nitride semiconductors", "design": {"semiconductor": "AlN", "face": "(0001)", "contact": "Ti2Pd"}, "name": "Ti₂Pd on AlN(0001)", "semiconductor": "AlN", "semiconductor_face": "(0001)", "contact": "Ti2Pd", "contact_structure": "relaxed from COD 1522585", "contact_space_group": "I4/mmm", "spin": "none, so any magnetic order is left out", "terminating_element": null, "segregated_element": null, "method": "Periodic cells of alternating semiconductor and contact, each with two interfaces and its own orientation of the contact, which takes the strain. The learned potential PET-MAD chose each cell's endings and arrangement. Our DFT code then relaxed all but the semiconductor's middle in r²SCAN (PAW, 480 eV). A barrier joins r²SCAN's Fermi level to the bulk's HSE06 band edges through the electrostatic potential in that middle, with spin–orbit coupling in the valence edge. It is the named face's, and the interface energy is the mean of that face's and the opposite one's. The interface energy is against the bulk semiconductor and the strained contact, whose strain energy is the learned potential's, at the chemical potentials given, which are in the middle of any range that is left free, and against the pure element for any added atoms. That with no reservoir has each cell at the potentials that favour it least, of those that the two crystals allow. A relaxation has settled once its forces are under 0.12 eV/Å and the next step promises under 0.03 eV, or once they are under 0.35 eV/Å and two steps have gained under 0.03 eV.", "check_against_measurements": {"summary": "This method failed its comparison with measurements on such contacts. Against published electron barriers of 13 contacts on GaN and AlN, it was 1.16 eV off (root mean square), though studies of n-type and p-type layers differ by more than that among themselves. Within one study, the difference between two contacts was 1.00 eV off, which is worse than the 0.42 eV of predicting none. AlGaN₂, BN, most compounds and interface energies are unchecked. That comparison came before the search was made to favour stoichiometric faces, and a rerun of most of its cases was still worse than predicting none. The calculated gaps of GaN and AlN are 3.15 and 5.61 eV, against a measured 3.43 (Liu et al., MRS Proceedings) and 6.02 (Physical Review B 82, 075208, 2010). So these values are this method's, and aren't known to be a real contact's.", "properties": {}}, "notes": ["on this polar face the barrier is rough, as the potential's slope in the semiconductor's middle is followed in a straight line to the face", "every interface is clean and at 0 K; the search lets the outer 3 to 4 Å of each crystal mix, which for a reactive metal can take up most or all of the contact, as that may be only 11 Å thick", "the search is short and can miss the lowest arrangement, and the barriers have no image lowering or band bending", "the k-mesh is shifted to leave out the zone's centre, so states at a band's very edge aren't sampled; a negative barrier means that the Fermi level lies in the band, and its size is rough", "VASP supplied the band edges' small steps from the k-mesh to the true extrema, and the spin–orbit shift", "in choosing the cells, any more or less N than a stoichiometric face has was priced at whichever end of the semiconductor's range of chemical potentials favours it least", "the search could add or remove outer atoms, so the element that meets the contact needn't be the one that usually ends this face"], "electron_barrier_eV": 2.75, "hole_barrier_eV": 2.86, "hse06_band_gap_eV": 5.61, "interface_energy_J_per_m2": 1.75, "interface_energy_with_no_reservoir_J_per_m2": 2.0, "values_are": "means over the cells", "cells_without_a_result": 0, "barrier_standard_error_eV": 0.19, "barrier_standard_error_is": "from the 0.27 eV by which such a contact's cells usually scatter", "chemical_potentials_against_the_elements_eV": {"Al": -1.63, "N": -1.63, "Ti": -0.35, "Pd": -0.7}, "cells": [{"contact_face": "(110)", "contact_strains_percent": [3.3, -1.0], "area_angstrom2": 66.8, "formula": "Al71N72Pd20Ti43", "electron_barrier_eV": 2.66, "hole_barrier_eV": 2.95, "interface_energy_J_per_m2": 1.66, "rough_electron_barrier_at_the_opposite_face_eV": 1.14, "k_mesh": [6, 2, 1], "largest_force_eV_per_angstrom": 0.086, "relaxation_settled": true, "thickest_mixed_layer_angstrom": 0.0, "contact_atoms": 63, "contact_atoms_over_3.6_angstrom_from_the_semiconductors": 45, "structure_from_the_learned_potential": {"lattice_angstrom": [[0.0, 5.38, 0.0], [-12.424, 0.0, 0.0], [3.159, 1.014, 37.651]], "species": ["Ti", "Ti", "Ti", "Ti", "Ti", "Ti", "Pd", "Pd", "Pd", "Pd", "Ti", "Ti", "Ti", "Ti", "Ti", "Ti", "Ti", "N", "N", "N", "N", "N", "N", "N", "N", "Al", "Al", "Al", "Al", "Al", "Al", "Al", "Al", "N", "N", "N", "N", "N", "N", "N", "N", "Al", "Al", "Al", "Al", "Al", "Al", "Al", "Al", "N", "N", "N", "N", "N", "N", "N", "N", "Al", "Al", "Al", "Al", "Al", "Al", "Al", "Al", "N", "N", "N", "N", "N", "N", "N", "N", "Al", "Al", "Al", "Al", "Al", "Al", "Al", "Al", "N", "N", "N", "N", "N", "N", "N", "N", "Al", "Al", "Al", "Al", "Al", "Al", "Al", "Al", "N", "N", "N", "N", "N", "N", "N", "N", "Al", "Al", "Al", "Al", "Al", "Al", "Al", "Al", "N", "N", "N", "N", "N", "N", "N", "N", "Al", "Al", "Al", "Al", "Al", "Al", "Al", "Al", "N", "N", "N", "N", "N", "N", "N", "N", "Al", "Al", "Al", "Al", "Al", "Al", "Al", "Al", "N", "N", "N", "N", "N", "N", "N", "N", "Al", "Al", "Al", "Al", "Al", "Al", "Al", "Ti", "Pd", "Ti", "Ti", "Pd", "Ti", "Ti", "Pd", "Pd", "Pd", "Ti", "Pd", "Pd", "Ti", "Ti", "Ti", "Ti", "Ti", "Ti", "Ti", "Ti", "Ti", "Ti", "Ti", "Ti", "Pd", "Pd", "Pd", "Ti", "Ti", "Ti", "Ti", "Ti", "Ti", "Pd", "Pd", "Pd", "Ti", "Ti", "Ti", "Ti", "Ti", "Ti", "Pd", "Pd", "Pd"], "cartesian_positions_angstrom": [[-2.73, 0.305, -14.281], [-4.061, 2.739, -14.221], [-8.138, 4.628, -14.147], [-0.011, 1.099, -14.154], [-6.797, 2.087, -14.156], [-10.886, 4.042, -14.127], [-1.35, 3.38, -14.153], [-9.544, 1.621, -14.159], [-5.522, 5.131, -14.045], [-3.338, 4.169, -12.295], [-10.846, 0.766, -11.941], [-4.697, 1.151, -11.947], [-12.408, 3.561, -11.924], [-6.257, 3.591, -11.924], [-9.281, 3.476, -11.898], [-7.771, 0.867, -11.861], [-1.609, 1.088, -11.869], [-12.415, 5.354, -10.401], [-6.229, 0.005, -10.392], [-10.867, 2.658, -10.383], [-9.326, 5.343, -10.378], [-7.775, 2.671, -10.367], [-1.469, 2.669, -10.316], [-4.735, 2.672, -10.306], [-3.08, 0.138, -10.285], [-4.623, 4.507, -9.718], [-1.576, 4.482, -9.695], [-9.332, 1.764, -9.653], [-10.878, 4.447, -9.652], [-7.764, 4.462, -9.645], [-3.106, 1.904, -9.632], [-12.392, 1.756, -9.626], [-6.237, 1.778, -9.609], [-4.661, 4.495, -7.834], [-1.548, 4.486, -7.82], [-9.319, 1.78, -7.804], [-10.87, 4.467, -7.803], [-7.767, 4.474, -7.799], [-12.408, 1.778, -7.78], [-3.106, 1.828, -7.78], [-6.227, 1.786, -7.769], [-3.106, 0.013, -7.188], [-9.321, 5.369, -7.159], [-4.664, 2.708, -7.163], [-6.206, 5.371, -7.159], [-0.004, 5.367, -7.158], [-1.546, 2.699, -7.161], [-10.868, 2.678, -7.15], [-7.773, 2.682, -7.149], [-9.319, -0.004, -5.293], [-10.868, 2.687, -5.287], [-6.212, 5.375, -5.29], [-7.77, 2.688, -5.286], [-3.106, 5.381, -5.306], [-4.662, 2.695, -5.291], [0.001, -0.005, -5.29], [-1.548, 2.692, -5.29], [-10.872, 4.48, -4.661], [-0.002, 1.791, -4.664], [-7.764, 4.481, -4.661], [-9.319, 1.789, -4.659], [-4.656, 4.485, -4.664], [-6.21, 1.793, -4.665], [-1.557, 4.484, -4.666], [-3.106, 1.794, -4.671], [-10.871, 4.483, -2.781], [0.0, 1.793, -2.781], [-7.765, 4.483, -2.781], [-9.318, 1.793, -2.781], [-4.659, 4.483, -2.781], [-6.212, 1.793, -2.781], [-1.553, 4.483, -2.781], [-3.106, 1.793, -2.781], [-9.318, 0.0, -2.193], [-10.871, 2.69, -2.193], [-6.212, 5.38, -2.193], [-7.765, 2.69, -2.193], [-3.106, 5.38, -2.193], [-4.659, 2.69, -2.193], [0.0, 0.0, -2.193], [-1.553, 2.69, -2.193], [-9.318, 0.0, -0.294], [-10.871, 2.69, -0.294], [-6.212, 5.38, -0.294], [-7.765, 2.69, -0.294], [-3.106, 5.38, -0.294], [-4.659, 2.69, -0.294], [0.0, 0.0, -0.294], [-1.553, 2.69, -0.294], [-10.871, 4.483, 0.294], [0.0, 1.793, 0.294], [-7.765, 4.483, 0.294], [-9.318, 1.793, 0.294], [-4.659, 4.483, 0.294], [-6.212, 1.793, 0.294], [-1.553, 4.483, 0.294], [-3.106, 1.793, 0.294], [-10.871, 4.483, 2.193], [0.0, 1.793, 2.193], [-7.765, 4.483, 2.193], [-9.318, 1.793, 2.193], [-4.659, 4.483, 2.193], [-6.212, 1.793, 2.193], [-1.553, 4.483, 2.193], [-3.106, 1.793, 2.193], [-9.318, 0.0, 2.781], [-10.871, 2.69, 2.781], [-6.212, 5.38, 2.781], [-7.765, 2.69, 2.781], [-3.106, 5.38, 2.781], [-4.659, 2.69, 2.781], [0.0, 0.0, 2.781], [-1.553, 2.69, 2.781], [-9.318, 0.011, 4.688], [-10.867, 2.692, 4.691], [-6.214, 5.379, 4.686], [-7.773, 2.699, 4.688], [-3.105, 5.375, 4.686], [-4.654, 2.687, 4.693], [0.001, -0.003, 4.706], [-1.552, 2.682, 4.685], [-10.856, 4.482, 5.267], [0.005, 1.801, 5.261], [-7.774, 4.492, 5.262], [-9.319, 1.798, 5.277], [-4.659, 4.486, 5.253], [-6.222, 1.798, 5.24], [-1.558, 4.469, 5.257], [-3.099, 1.782, 5.26], [-6.226, 1.806, 7.139], [-4.666, 4.487, 7.172], [-1.563, 4.448, 7.174], [-12.415, 1.806, 7.182], [-7.776, 4.507, 7.18], [-10.841, 4.486, 7.187], [-3.099, 1.764, 7.188], [-9.315, 1.812, 7.21], [-12.423, 5.369, 7.667], [-4.669, 2.677, 7.675], [-6.223, 0.025, 7.705], [-7.753, 2.72, 7.737], [-3.103, 5.347, 7.752], [-1.555, 2.661, 7.764], [-10.868, 2.703, 7.772], [-9.311, 0.028, 7.793], [-0.011, 5.349, 9.531], [-4.67, 2.665, 9.572], [-6.218, 0.049, 9.621], [-7.72, 2.774, 9.664], [-3.1, 5.295, 9.705], [-10.884, 2.724, 9.738], [-1.566, 2.603, 9.734], [-9.317, 0.082, 9.76], [-4.702, 4.442, 10.215], [-10.914, 4.545, 10.241], [-12.403, 1.687, 10.245], [-1.481, 4.428, 10.249], [-3.167, 1.727, 10.266], [-9.271, 1.914, 10.351], [-7.747, 4.563, 10.412], [-6.195, 1.826, 10.434], [-0.155, 5.289, 12.433], [-1.548, 2.434, 12.487], [-11.143, 2.829, 12.511], [-5.602, 4.23, 12.59], [-9.823, 0.328, 12.619], [-3.013, 4.863, 12.574], [-4.26, 1.753, 12.621], [-8.529, 3.376, 12.65], [-7.308, 0.866, 12.691], [-6.391, 2.567, 14.433], [-2.207, 0.835, 14.653], [-10.565, 4.347, 14.726], [-0.839, 3.846, 14.675], [-11.929, 1.361, 14.694], [-3.558, 3.198, 14.759], [-4.998, 0.213, 14.785], [-9.213, 1.959, 14.844], [-7.816, 4.889, 14.872], [-9.878, 0.425, 16.975], [-1.562, 2.267, 16.901], [-5.693, 4.015, 16.908], [-11.223, 2.898, 16.937], [-2.903, 4.734, 16.922], [-7.071, 1.124, 16.924], [-0.184, 5.277, 16.885], [-4.345, 1.71, 16.864], [-8.418, 3.427, 16.948], [-11.924, 1.338, 19.096], [-3.631, 3.152, 19.101], [-7.77, 4.941, 19.14], [-0.868, 3.795, 19.084], [-4.997, 0.224, 19.104], [-9.149, 2.005, 19.149], [-2.261, 0.792, 19.098], [-6.382, 2.584, 19.124], [-10.507, 4.355, 19.136], [-1.584, 2.217, 21.275], [-5.707, 4.072, 21.309], [-9.846, 0.452, 21.33], [-2.93, 4.692, 21.301], [-7.083, 1.145, 21.322], [-11.218, 2.896, 21.282], [-4.343, 1.695, 21.287], [-8.42, 3.493, 21.353], [-0.175, 5.224, 21.234]]}, "structure_relaxed_in_r2scan": {"lattice_angstrom": [[0.0, 5.38, 0.0], [-12.424, 0.0, 0.0], [3.138, 1.052, 37.601]], "species": ["Ti", "Ti", "Ti", "Ti", "Ti", "Ti", "Pd", "Pd", "Pd", "Pd", "Ti", "Ti", "Ti", "Ti", "Ti", "Ti", "Ti", "N", "N", "N", "N", "N", "N", "N", "N", "Al", "Al", "Al", "Al", "Al", "Al", "Al", "Al", "N", "N", "N", "N", "N", "N", "N", "N", "Al", "Al", "Al", "Al", "Al", "Al", "Al", "Al", "N", "N", "N", "N", "N", "N", "N", "N", "Al", "Al", "Al", "Al", "Al", "Al", "Al", "Al", "N", "N", "N", "N", "N", "N", "N", "N", "Al", "Al", "Al", "Al", "Al", "Al", "Al", "Al", "N", "N", "N", "N", "N", "N", "N", "N", "Al", "Al", "Al", "Al", "Al", "Al", "Al", "Al", "N", "N", "N", "N", "N", "N", "N", "N", "Al", "Al", "Al", "Al", "Al", "Al", "Al", "Al", "N", "N", "N", "N", "N", "N", "N", "N", "Al", "Al", "Al", "Al", "Al", "Al", "Al", "Al", "N", "N", "N", "N", "N", "N", "N", "N", "Al", "Al", "Al", "Al", "Al", "Al", "Al", "Al", "N", "N", "N", "N", "N", "N", "N", "N", "Al", "Al", "Al", "Al", "Al", "Al", "Al", "Ti", "Pd", "Ti", "Ti", "Pd", "Ti", "Ti", "Pd", "Pd", "Pd", "Ti", "Pd", "Pd", "Ti", "Ti", "Ti", "Ti", "Ti", "Ti", "Ti", "Ti", "Ti", "Ti", "Ti", "Ti", "Pd", "Pd", "Pd", "Ti", "Ti", "Ti", "Ti", "Ti", "Ti", "Pd", "Pd", "Pd", "Ti", "Ti", "Ti", "Ti", "Ti", "Ti", "Pd", "Pd", "Pd"], "cartesian_positions_angstrom": [[-2.695, 0.281, -14.271], [-4.001, 2.734, -14.151], [-8.114, 4.575, -14.094], [0.02, 1.016, -14.128], [-6.744, 2.075, -14.122], [-10.838, 4.01, -14.083], [-1.301, 3.358, -14.152], [-9.475, 1.562, -14.148], [-5.529, 5.113, -13.976], [-3.265, 4.207, -12.293], [-10.795, 0.787, -11.911], [-4.723, 1.152, -11.929], [-12.42, 3.624, -11.93], [-6.213, 3.563, -11.88], [-9.288, 3.464, -11.85], [-7.749, 0.905, -11.825], [-1.65, 1.146, -11.93], [-12.411, 5.365, -10.346], [-6.226, 0.002, -10.314], [-10.864, 2.664, -10.315], [-9.326, 5.344, -10.306], [-7.771, 2.665, -10.307], [-1.479, 2.689, -10.248], [-4.732, 2.675, -10.221], [-3.091, 0.125, -10.208], [-4.623, 4.508, -9.707], [-1.577, 4.5, -9.704], [-9.331, 1.76, -9.652], [-10.883, 4.451, -9.653], [-7.763, 4.462, -9.651], [-3.1, 1.898, -9.632], [-12.402, 1.766, -9.645], [-6.233, 1.774, -9.598], [-4.662, 4.497, -7.788], [-1.547, 4.494, -7.787], [-9.319, 1.78, -7.772], [-10.871, 4.47, -7.771], [-7.768, 4.471, -7.769], [-12.408, 1.779, -7.758], [-3.105, 1.832, -7.742], [-6.231, 1.785, -7.729], [-3.104, 0.018, -7.199], [-9.32, 5.368, -7.167], [-4.664, 2.708, -7.172], [-6.208, 5.369, -7.163], [-0.004, 5.372, -7.168], [-1.543, 2.704, -7.178], [-10.87, 2.679, -7.162], [-7.774, 2.682, -7.153], [-9.319, -0.002, -5.276], [-10.868, 2.688, -5.273], [-6.214, 5.375, -5.271], [-7.772, 2.689, -5.267], [-3.106, 5.383, -5.288], [-4.664, 2.696, -5.274], [0.002, -0.002, -5.274], [-1.546, 2.694, -5.277], [-10.872, 4.481, -4.673], [-0.002, 1.793, -4.676], [-7.765, 4.482, -4.671], [-9.32, 1.79, -4.67], [-4.655, 4.486, -4.677], [-6.211, 1.793, -4.677], [-1.556, 4.485, -4.679], [-3.105, 1.796, -4.686], [-10.871, 4.483, -2.781], [0.0, 1.793, -2.781], [-7.765, 4.483, -2.781], [-9.318, 1.793, -2.781], [-4.659, 4.483, -2.781], [-6.212, 1.793, -2.781], [-1.553, 4.483, -2.781], [-3.106, 1.793, -2.781], [-9.318, 0.0, -2.193], [-10.871, 2.69, -2.193], [-6.212, 5.38, -2.193], [-7.765, 2.69, -2.193], [-3.106, 5.38, -2.193], [-4.659, 2.69, -2.193], [0.0, 0.0, -2.193], [-1.553, 2.69, -2.193], [-9.318, 0.0, -0.294], [-10.871, 2.69, -0.294], [-6.212, 5.38, -0.294], [-7.765, 2.69, -0.294], [-3.106, 5.38, -0.294], [-4.659, 2.69, -0.294], [0.0, 0.0, -0.294], [-1.553, 2.69, -0.294], [-10.871, 4.483, 0.294], [0.0, 1.793, 0.294], [-7.765, 4.483, 0.294], [-9.318, 1.793, 0.294], [-4.659, 4.483, 0.294], [-6.212, 1.793, 0.294], [-1.553, 4.483, 0.294], [-3.106, 1.793, 0.294], [-10.871, 4.483, 2.193], [0.0, 1.793, 2.193], [-7.765, 4.483, 2.193], [-9.318, 1.793, 2.193], [-4.659, 4.483, 2.193], [-6.212, 1.793, 2.193], [-1.553, 4.483, 2.193], [-3.106, 1.793, 2.193], [-9.318, 0.0, 2.781], [-10.871, 2.69, 2.781], [-6.212, 5.38, 2.781], [-7.765, 2.69, 2.781], [-3.106, 5.38, 2.781], [-4.659, 2.69, 2.781], [0.0, 0.0, 2.781], [-1.553, 2.69, 2.781], [-9.318, 0.008, 4.674], [-10.87, 2.691, 4.676], [-6.216, 5.378, 4.674], [-7.773, 2.697, 4.674], [-3.107, 5.373, 4.674], [-4.656, 2.686, 4.679], [-0.003, -0.004, 4.686], [-1.556, 2.681, 4.671], [-10.861, 4.483, 5.276], [0.0, 1.798, 5.273], [-7.774, 4.489, 5.28], [-9.32, 1.796, 5.288], [-4.662, 4.484, 5.271], [-6.222, 1.796, 5.257], [-1.56, 4.468, 5.274], [-3.102, 1.781, 5.279], [-6.23, 1.801, 7.137], [-4.669, 4.482, 7.169], [-1.566, 4.448, 7.169], [-12.422, 1.8, 7.167], [-7.777, 4.501, 7.178], [-10.85, 4.487, 7.169], [-3.105, 1.763, 7.182], [-9.316, 1.808, 7.191], [-12.427, 5.368, 7.709], [-4.674, 2.674, 7.719], [-6.224, 0.02, 7.746], [-7.759, 2.713, 7.775], [-3.106, 5.344, 7.792], [-1.557, 2.658, 7.803], [-10.873, 2.7, 7.788], [-9.317, 0.024, 7.816], [-0.01, 5.353, 9.554], [-4.671, 2.665, 9.591], [-6.219, 0.042, 9.634], [-7.74, 2.76, 9.678], [-3.1, 5.3, 9.707], [-10.882, 2.724, 9.694], [-1.561, 2.603, 9.728], [-9.323, 0.072, 9.733], [-4.695, 4.44, 10.276], [-10.908, 4.532, 10.264], [-12.39, 1.702, 10.293], [-1.482, 4.425, 10.304], [-3.167, 1.731, 10.31], [-9.304, 1.9, 10.39], [-7.767, 4.563, 10.45], [-6.214, 1.816, 10.451], [-0.133, 5.299, 12.494], [-1.529, 2.435, 12.518], [-11.113, 2.831, 12.563], [-5.556, 4.285, 12.634], [-9.815, 0.325, 12.631], [-2.971, 4.898, 12.612], [-4.245, 1.771, 12.662], [-8.475, 3.378, 12.691], [-7.307, 0.85, 12.683], [-6.34, 2.589, 14.329], [-2.171, 0.839, 14.718], [-10.526, 4.349, 14.746], [-0.803, 3.836, 14.725], [-11.903, 1.359, 14.735], [-3.538, 3.214, 14.788], [-4.992, 0.236, 14.836], [-9.182, 1.949, 14.844], [-7.758, 4.903, 14.886], [-9.85, 0.438, 16.978], [-1.543, 2.279, 16.93], [-5.677, 4.046, 16.922], [-11.203, 2.902, 16.946], [-2.893, 4.744, 16.95], [-7.057, 1.131, 16.935], [-0.171, 5.287, 16.935], [-4.354, 1.736, 16.89], [-8.388, 3.44, 16.937], [-11.908, 1.356, 19.113], [-3.613, 3.159, 19.116], [-7.752, 4.958, 19.132], [-0.854, 3.805, 19.104], [-4.973, 0.227, 19.115], [-9.131, 2.02, 19.132], [-2.242, 0.8, 19.114], [-6.358, 2.595, 19.124], [-10.496, 4.366, 19.107], [-1.568, 2.246, 21.279], [-5.707, 4.086, 21.309], [-9.823, 0.467, 21.287], [-2.927, 4.702, 21.309], [-7.074, 1.163, 21.304], [-11.188, 2.928, 21.262], [-4.327, 1.705, 21.293], [-8.424, 3.514, 21.341], [-0.179, 5.233, 21.247]]}}, {"contact_face": "(101)", "contact_strains_percent": [3.4, 0.1], "area_angstrom2": 66.8, "formula": "Al72N72Pd22Ti40", "electron_barrier_eV": 2.83, "hole_barrier_eV": 2.78, "interface_energy_J_per_m2": 1.84, "rough_electron_barrier_at_the_opposite_face_eV": 0.9, "k_mesh": [4, 4, 1], "largest_force_eV_per_angstrom": 0.03, "relaxation_settled": true, "thickest_mixed_layer_angstrom": 0.0, "contact_atoms": 62, "contact_atoms_over_3.6_angstrom_from_the_semiconductors": 40, "structure_from_the_learned_potential": {"lattice_angstrom": [[6.212, 0.0, 0.0], [0.0, 10.759, 0.0], [-0.015, 4.135, 37.688]], "species": ["Ti", "Ti", "Ti", "Ti", "Pd", "Pd", "Pd", "Pd", "Ti", "Ti", "Ti", "Ti", "Ti", "Ti", "Ti", "Ti", "N", "N", "N", "N", "N", "N", "N", "N", "Al", "Al", "Al", "Al", "Al", "Al", "Al", "Al", "N", "N", "N", "N", "N", "N", "N", "N", "Al", "Al", "Al", "Al", "Al", "Al", "Al", "Al", "N", "N", "N", "N", "N", "N", "N", "N", "Al", "Al", "Al", "Al", "Al", "Al", "Al", "Al", "N", "N", "N", "N", "N", "N", "N", "N", "Al", "Al", "Al", "Al", "Al", "Al", "Al", "Al", "N", "N", "N", "N", "N", "N", "N", "N", "Al", "Al", "Al", "Al", "Al", "Al", "Al", "Al", "N", "N", "N", "N", "N", "N", "N", "N", "Al", "Al", "Al", "Al", "Al", "Al", "Al", "Al", "N", "N", "N", "N", "N", "N", "N", "N", "Al", "Al", "Al", "Al", "Al", "Al", "Al", "Al", "N", "N", "N", "N", "N", "N", "N", "N", "Al", "Al", "Al", "Al", "Al", "Al", "Al", "Al", "N", "N", "N", "N", "N", "N", "N", "N", "Al", "Al", "Al", "Al", "Al", "Al", "Al", "Al", "Pd", "Pd", "Pd", "Pd", "Pd", "Pd", "Ti", "Ti", "Ti", "Ti", "Ti", "Ti", "Ti", "Ti", "Pd", "Pd", "Pd", "Pd", "Ti", "Ti", "Ti", "Ti", "Ti", "Ti", "Ti", "Ti", "Pd", "Pd", "Pd", "Pd", "Ti", "Ti", "Ti", "Ti", "Ti", "Ti", "Ti", "Ti", "Pd", "Pd", "Pd", "Pd", "Ti", "Ti", "Ti", "Ti"], "cartesian_positions_angstrom": [[3.879, 2.467, -14.32], [5.45, 7.843, -14.318], [2.343, 7.848, -14.322], [0.774, 2.472, -14.323], [0.832, 10.134, -13.721], [2.287, 4.755, -13.724], [3.95, 10.13, -13.721], [5.38, 4.751, -13.723], [5.119, 1.073, -12.16], [4.216, 6.449, -12.151], [1.11, 6.448, -12.155], [2.013, 1.072, -12.163], [0.178, 3.499, -11.824], [3.283, 3.498, -11.822], [2.936, 8.88, -11.823], [6.043, 8.878, -11.821], [4.77, 2.704, -10.369], [1.664, 2.704, -10.369], [4.55, 8.083, -10.369], [1.444, 8.083, -10.369], [3.196, 5.367, -10.351], [0.09, 5.366, -10.352], [6.126, 10.746, -10.352], [3.02, 10.745, -10.352], [0.08, 1.758, -9.664], [3.186, 1.758, -9.664], [6.135, 7.138, -9.663], [3.029, 7.138, -9.663], [4.754, 4.514, -9.647], [4.568, 9.895, -9.647], [1.648, 4.515, -9.647], [1.462, 9.895, -9.647], [3.137, 1.791, -7.81], [0.032, 1.791, -7.809], [6.181, 7.17, -7.808], [3.074, 7.171, -7.808], [4.632, 9.861, -7.796], [4.686, 4.481, -7.796], [1.58, 4.482, -7.796], [1.526, 9.862, -7.796], [4.632, 8.068, -7.165], [1.526, 8.068, -7.164], [4.685, 2.688, -7.165], [1.579, 2.688, -7.165], [3.125, 5.378, -7.156], [0.019, 5.378, -7.156], [6.192, 10.758, -7.157], [3.086, 10.758, -7.157], [-0.008, -0.0, -5.291], [3.097, -0.0, -5.291], [1.56, 2.688, -5.295], [6.22, 5.379, -5.291], [4.666, 2.688, -5.295], [3.114, 5.379, -5.291], [1.545, 8.068, -5.295], [4.651, 8.068, -5.295], [4.652, 9.862, -4.663], [1.546, 9.861, -4.663], [6.217, 1.793, -4.663], [4.666, 4.482, -4.663], [3.111, 1.793, -4.663], [1.56, 4.482, -4.663], [6.206, 7.173, -4.663], [3.1, 7.173, -4.663], [4.659, 9.863, -2.781], [1.553, 9.863, -2.781], [6.212, 1.793, -2.781], [4.659, 4.483, -2.781], [3.106, 1.793, -2.781], [1.553, 4.483, -2.781], [6.212, 7.173, -2.781], [3.106, 7.173, -2.781], [0.0, 0.0, -2.193], [3.106, 0.0, -2.193], [1.553, 2.69, -2.193], [6.212, 5.38, -2.193], [4.659, 2.69, -2.193], [3.106, 5.38, -2.193], [1.553, 8.069, -2.193], [4.659, 8.069, -2.193], [0.0, 0.0, -0.294], [3.106, 0.0, -0.294], [1.553, 2.69, -0.294], [6.212, 5.38, -0.294], [4.659, 2.69, -0.294], [3.106, 5.38, -0.294], [1.553, 8.069, -0.294], [4.659, 8.069, -0.294], [4.659, 9.863, 0.294], [1.553, 9.863, 0.294], [6.212, 1.793, 0.294], [4.659, 4.483, 0.294], [3.106, 1.793, 0.294], [1.553, 4.483, 0.294], [6.212, 7.173, 0.294], [3.106, 7.173, 0.294], [4.659, 9.863, 2.193], [1.553, 9.863, 2.193], [6.212, 1.793, 2.193], [4.659, 4.483, 2.193], [3.106, 1.793, 2.193], [1.553, 4.483, 2.193], [6.212, 7.173, 2.193], [3.106, 7.173, 2.193], [0.0, 0.0, 2.781], [3.106, 0.0, 2.781], [1.553, 2.69, 2.781], [6.212, 5.38, 2.781], [4.659, 2.69, 2.781], [3.106, 5.38, 2.781], [1.553, 8.069, 2.781], [4.659, 8.069, 2.781], [-0.004, 0.002, 4.695], [3.103, 0.001, 4.692], [1.551, 2.69, 4.69], [6.214, 5.38, 4.691], [4.658, 2.689, 4.683], [3.109, 5.38, 4.695], [1.555, 8.069, 4.69], [4.659, 8.068, 4.684], [4.654, 9.857, 5.257], [1.55, 9.862, 5.259], [6.207, 1.798, 5.264], [4.664, 4.477, 5.258], [3.106, 1.797, 5.258], [1.555, 4.482, 5.26], [6.211, 7.177, 5.257], [3.11, 7.176, 5.263], [4.672, 4.471, 7.173], [4.646, 9.85, 7.172], [3.105, 1.802, 7.174], [0.001, 7.183, 7.172], [1.562, 4.481, 7.181], [1.545, 9.861, 7.181], [3.115, 7.182, 7.188], [6.203, 1.801, 7.189], [6.19, 10.758, 7.708], [3.127, 5.38, 7.707], [0.004, 5.39, 7.714], [3.102, 0.01, 7.716], [1.552, 8.066, 7.738], [1.553, 2.687, 7.739], [4.648, 2.689, 7.77], [4.67, 8.069, 7.771], [6.156, 10.75, 9.623], [3.161, 5.371, 9.621], [0.022, 5.398, 9.624], [3.082, 0.019, 9.626], [1.542, 8.063, 9.686], [1.563, 2.683, 9.688], [4.635, 2.681, 9.74], [4.682, 8.06, 9.741], [1.585, 4.537, 10.164], [1.519, 9.914, 10.164], [4.704, 4.495, 10.266], [6.189, 1.748, 10.265], [4.612, 9.873, 10.269], [3.126, 7.127, 10.262], [0.004, 7.134, 10.364], [3.1, 1.756, 10.365], [2.0, 8.38, 12.122], [1.107, 3.001, 12.125], [0.839, 0.115, 12.58], [2.244, 5.502, 12.582], [3.934, 10.601, 12.65], [5.364, 5.219, 12.654], [5.33, 1.955, 13.508], [3.97, 7.333, 13.516], [2.475, 1.772, 13.74], [0.613, 7.157, 13.734], [3.8, 4.117, 14.42], [5.494, 9.499, 14.42], [0.775, 4.062, 14.517], [2.311, 9.443, 14.518], [0.685, 0.844, 15.484], [2.396, 6.223, 15.485], [5.349, 6.028, 15.578], [3.95, 0.648, 15.58], [0.759, 8.182, 16.463], [2.324, 2.8, 16.465], [3.923, 8.235, 16.416], [5.372, 2.856, 16.414], [0.78, 4.944, 17.417], [2.306, 10.326, 17.416], [3.831, 4.941, 17.442], [5.465, 10.321, 17.442], [0.737, 1.68, 18.367], [2.347, 7.061, 18.366], [3.895, 1.64, 18.385], [5.405, 7.018, 18.383], [0.767, 9.04, 19.396], [2.319, 3.658, 19.397], [3.876, 9.066, 19.385], [5.422, 3.686, 19.386], [0.776, 5.857, 20.288], [2.309, 0.478, 20.288], [3.867, 5.85, 20.301], [5.43, 0.47, 20.302], [0.759, 2.416, 21.336], [2.327, 7.796, 21.335], [3.878, 2.412, 21.334], [5.421, 7.793, 21.333], [0.757, 9.95, 22.206], [2.331, 4.57, 22.206], [3.861, 9.957, 22.198], [5.438, 4.577, 22.198]]}, "structure_relaxed_in_r2scan": {"lattice_angstrom": [[6.212, 0.0, 0.0], [0.0, 10.759, 0.0], [-0.011, 3.998, 37.678]], "species": ["Ti", "Ti", "Ti", "Ti", "Pd", "Pd", "Pd", "Pd", "Ti", "Ti", "Ti", "Ti", "Ti", "Ti", "Ti", "Ti", "N", "N", "N", "N", "N", "N", "N", "N", "Al", "Al", "Al", "Al", "Al", "Al", "Al", "Al", "N", "N", "N", "N", "N", "N", "N", "N", "Al", "Al", "Al", "Al", "Al", "Al", "Al", "Al", "N", "N", "N", "N", "N", "N", "N", "N", "Al", "Al", "Al", "Al", "Al", "Al", "Al", "Al", "N", "N", "N", "N", "N", "N", "N", "N", "Al", "Al", "Al", "Al", "Al", "Al", "Al", "Al", "N", "N", "N", "N", "N", "N", "N", "N", "Al", "Al", "Al", "Al", "Al", "Al", "Al", "Al", "N", "N", "N", "N", "N", "N", "N", "N", "Al", "Al", "Al", "Al", "Al", "Al", "Al", "Al", "N", "N", "N", "N", "N", "N", "N", "N", "Al", "Al", "Al", "Al", "Al", "Al", "Al", "Al", "N", "N", "N", "N", "N", "N", "N", "N", "Al", "Al", "Al", "Al", "Al", "Al", "Al", "Al", "N", "N", "N", "N", "N", "N", "N", "N", "Al", "Al", "Al", "Al", "Al", "Al", "Al", "Al", "Pd", "Pd", "Pd", "Pd", "Pd", "Pd", "Ti", "Ti", "Ti", "Ti", "Ti", "Ti", "Ti", "Ti", "Pd", "Pd", "Pd", "Pd", "Ti", "Ti", "Ti", "Ti", "Ti", "Ti", "Ti", "Ti", "Pd", "Pd", "Pd", "Pd", "Ti", "Ti", "Ti", "Ti", "Ti", "Ti", "Ti", "Ti", "Pd", "Pd", "Pd", "Pd", "Ti", "Ti", "Ti", "Ti"], "cartesian_positions_angstrom": [[3.918, 2.561, -14.269], [5.404, 7.94, -14.269], [2.297, 7.939, -14.268], [0.814, 2.561, -14.268], [0.771, 10.222, -13.723], [2.339, 4.844, -13.722], [3.891, 10.218, -13.721], [5.431, 4.84, -13.72], [5.079, 1.096, -12.123], [4.243, 6.475, -12.12], [1.136, 6.472, -12.121], [1.974, 1.092, -12.123], [0.135, 3.487, -11.799], [3.237, 3.487, -11.796], [2.972, 8.867, -11.798], [6.082, 8.867, -11.796], [4.752, 2.708, -10.299], [1.646, 2.709, -10.299], [4.566, 8.088, -10.299], [1.46, 8.088, -10.299], [3.203, 5.37, -10.281], [0.097, 5.37, -10.281], [6.115, 10.749, -10.281], [3.009, 10.749, -10.28], [0.077, 1.768, -9.67], [3.183, 1.768, -9.67], [6.136, 7.148, -9.67], [3.03, 7.148, -9.67], [4.753, 4.515, -9.642], [4.565, 9.895, -9.642], [1.647, 4.516, -9.642], [1.459, 9.895, -9.642], [3.137, 1.792, -7.776], [0.031, 1.792, -7.776], [6.181, 7.171, -7.776], [3.076, 7.171, -7.776], [4.628, 9.861, -7.758], [4.69, 4.481, -7.758], [1.584, 4.481, -7.758], [1.522, 9.861, -7.758], [4.632, 8.068, -7.174], [1.526, 8.068, -7.174], [4.686, 2.688, -7.174], [1.581, 2.688, -7.174], [3.13, 5.381, -7.167], [0.024, 5.381, -7.167], [6.188, 10.76, -7.167], [3.083, 10.76, -7.167], [-0.01, 0.002, -5.275], [3.096, 0.002, -5.275], [1.561, 2.689, -5.279], [6.222, 5.381, -5.275], [4.667, 2.689, -5.279], [3.116, 5.381, -5.275], [1.545, 8.069, -5.279], [4.651, 8.068, -5.279], [4.65, 9.862, -4.676], [1.544, 9.862, -4.676], [6.218, 1.794, -4.674], [4.668, 4.482, -4.676], [3.112, 1.794, -4.674], [1.562, 4.483, -4.676], [6.206, 7.173, -4.674], [3.1, 7.173, -4.674], [4.659, 9.863, -2.781], [1.553, 9.863, -2.781], [6.212, 1.793, -2.781], [4.659, 4.483, -2.781], [3.106, 1.793, -2.781], [1.553, 4.483, -2.781], [6.212, 7.173, -2.781], [3.106, 7.173, -2.781], [0.0, 0.0, -2.193], [3.106, 0.0, -2.193], [1.553, 2.69, -2.193], [6.212, 5.38, -2.193], [4.659, 2.69, -2.193], [3.106, 5.38, -2.193], [1.553, 8.069, -2.193], [4.659, 8.069, -2.193], [0.0, 0.0, -0.294], [3.106, 0.0, -0.294], [1.553, 2.69, -0.294], [6.212, 5.38, -0.294], [4.659, 2.69, -0.294], [3.106, 5.38, -0.294], [1.553, 8.069, -0.294], [4.659, 8.069, -0.294], [4.659, 9.863, 0.294], [1.553, 9.863, 0.294], [6.212, 1.793, 0.294], [4.659, 4.483, 0.294], [3.106, 1.793, 0.294], [1.553, 4.483, 0.294], [6.212, 7.173, 0.294], [3.106, 7.173, 0.294], [4.659, 9.863, 2.193], [1.553, 9.863, 2.193], [6.212, 1.793, 2.193], [4.659, 4.483, 2.193], [3.106, 1.793, 2.193], [1.553, 4.483, 2.193], [6.212, 7.173, 2.193], [3.106, 7.173, 2.193], [0.0, 0.0, 2.781], [3.106, 0.0, 2.781], [1.553, 2.69, 2.781], [6.212, 5.38, 2.781], [4.659, 2.69, 2.781], [3.106, 5.38, 2.781], [1.553, 8.069, 2.781], [4.659, 8.069, 2.781], [-0.006, 0.005, 4.679], [3.102, 0.005, 4.675], [1.55, 2.693, 4.674], [6.216, 5.384, 4.676], [4.659, 2.692, 4.67], [3.111, 5.385, 4.679], [1.556, 8.072, 4.674], [4.659, 8.072, 4.67], [4.652, 9.86, 5.274], [1.548, 9.864, 5.274], [6.208, 1.8, 5.282], [4.666, 4.48, 5.274], [3.106, 1.801, 5.274], [1.558, 4.484, 5.274], [6.212, 7.18, 5.274], [3.11, 7.18, 5.282], [4.678, 4.476, 7.164], [4.64, 9.855, 7.164], [3.103, 1.806, 7.166], [0.002, 7.186, 7.166], [1.567, 4.484, 7.167], [1.538, 9.863, 7.167], [3.114, 7.184, 7.183], [6.203, 1.804, 7.184], [6.186, 10.759, 7.744], [3.132, 5.379, 7.744], [0.013, 5.393, 7.752], [3.092, 0.013, 7.752], [1.551, 8.072, 7.781], [1.554, 2.693, 7.781], [4.646, 2.694, 7.808], [4.672, 8.074, 7.809], [6.142, 10.746, 9.625], [3.175, 5.367, 9.625], [0.044, 5.399, 9.627], [3.062, 0.02, 9.627], [1.547, 8.07, 9.692], [1.559, 2.691, 9.692], [4.633, 2.687, 9.732], [4.684, 8.066, 9.733], [1.6, 4.542, 10.229], [1.505, 9.922, 10.228], [4.725, 4.497, 10.326], [6.178, 1.743, 10.285], [4.592, 9.877, 10.326], [3.139, 7.123, 10.287], [0.007, 7.135, 10.408], [3.099, 1.755, 10.408], [2.038, 8.351, 12.149], [1.055, 2.974, 12.15], [0.83, 0.035, 12.635], [2.26, 5.417, 12.636], [3.93, 10.584, 12.672], [5.372, 5.205, 12.675], [5.323, 1.922, 13.536], [3.978, 7.301, 13.539], [2.496, 1.756, 13.689], [0.594, 7.137, 13.69], [3.821, 4.091, 14.401], [5.479, 9.472, 14.401], [0.772, 4.025, 14.524], [2.317, 9.404, 14.523], [0.731, 0.788, 15.5], [2.358, 6.168, 15.501], [5.385, 5.987, 15.595], [3.916, 0.609, 15.594], [0.757, 8.171, 16.444], [2.331, 2.791, 16.445], [3.916, 8.205, 16.422], [5.385, 2.825, 16.422], [0.775, 4.879, 17.437], [2.313, 10.259, 17.437], [3.845, 4.89, 17.442], [5.455, 10.27, 17.441], [0.763, 1.639, 18.381], [2.326, 7.018, 18.381], [3.88, 1.613, 18.383], [5.42, 6.992, 18.383], [0.767, 9.035, 19.405], [2.321, 3.655, 19.405], [3.878, 9.052, 19.397], [5.422, 3.673, 19.397], [0.777, 5.831, 20.314], [2.312, 0.451, 20.314], [3.87, 5.829, 20.312], [5.43, 0.449, 20.312], [0.759, 2.435, 21.314], [2.329, 7.815, 21.314], [3.868, 2.427, 21.314], [5.432, 7.807, 21.314], [0.754, 9.962, 22.24], [2.334, 4.583, 22.24], [3.862, 9.971, 22.23], [5.438, 4.592, 22.23]]}}], "notes_on_the_results": {"notes": ["the search could add or remove atoms at the chemical potentials given, as if from a reservoir, and the interface energy includes what that gained; had the two crystals been their only source, with pure elements left over, the same cells would give 2.00 J/m², or less if those elements reacted in turn"]}, "run_times": ["structure search with the learned potential PET-MAD, 2 runs (206 atoms): 1,121 to 1,539 s each on 16 vCPUs (AMD EPYC).", "r²SCAN relaxation in our DFT code, 2 runs (206 atoms): 534 to 1,385 s each on 16 vCPUs (Intel Xeon).", "r²SCAN single point in our DFT code (206 atoms): 2,326 s on 16 vCPUs (Intel Xeon).", "r²SCAN single point in our DFT code (206 atoms): 714 s on 16 vCPUs (Intel Xeon)."]}